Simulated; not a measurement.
{"formula": "Hf2Te3", "space_group": "C2/m", "property": "electric field gradients and quadrupole couplings", "method": {"name": "r²SCAN+rVV10", "program": "dft", "known_error": "In our tests on 74 crystals, 83 quadrupole couplings of various elements lay typically 10% from the measured ones, and within 25% four times in five, though small ones can be far off."}, "notes": ["The gradients are for atoms at rest. Vzz is the tensor's principal value of largest size. A coupling is the size of eQVzz/h, for the isotope's tabulated quadrupole moment Q (Stone, IAEA, INDC(NDS)-0833, 2021). A site's number counts its element's sites in the structure's order.", "Spin–orbit coupling is left out, which can move the gradients at and beside Hf and Te. In our tests it moved some heavy elements' by next to nothing, and Bi's in Bi₂Se₃ by over half."], "caution": "Some of these results are doubtful; see the notes after them.", "values": {"sites": {"Hf1": {"Vzz_1e21_V_per_m2": -16.7, "asymmetry": 0.51, "Vzz_axis": "at 50° to its shortest bond (to Te)", "isotope": "177Hf", "quadrupole_coupling_size_MHz": 1363, "highest_NQR_line_MHz": 284}, "Hf2": {"Vzz_1e21_V_per_m2": -10.5, "asymmetry": 0.7, "Vzz_axis": "at 47° to its shortest bond (to Te)", "isotope": "177Hf", "quadrupole_coupling_size_MHz": 859, "highest_NQR_line_MHz": 174}, "Te1": {"Vzz_1e21_V_per_m2": 9.31, "asymmetry": 0.22}, "Te2": {"Vzz_1e21_V_per_m2": 5.02, "asymmetry": 0.91}, "Te3": {"Vzz_1e21_V_per_m2": -2.12, "asymmetry": 0.33}}}, "structure": {"cell": {"a": 14.911, "b": 4.023, "c": 10.813, "beta": 122.13}, "sites": [["Hf", "4i", 0.1489, 0, 0.3566], ["Hf", "4i", 0.2494, 0, 0.1474], ["Te", "4i", 0.1023, 0, 0.8319], ["Te", "4i", 0.37, 0, 0.4663], ["Te", "4i", 0.3836, 0, 0.8483]], "relaxed_in": "r²SCAN+rVV10", "starting_structure": "a calculated one from the Alexandria database"}, "ground_state": {"method": "r²SCAN+rVV10", "program": "dft", "energy_above_hull_meV_per_atom": 48, "magnetic_order": "none"}, "notes_on_the_results": {"notes": ["At Te1, Te2 and Te3, a coarser mesh of k-points may change the gradient by up to a quarter, or by 0.04 × 10²¹ V/m² where it is small.", "Where the asymmetry is near 1, Vzz's sign and axis say little.", "The remaining notes are on the crystal's structure and ground state.", "Another structure of this formula, one from the Materials Project in space group R-3, lies 37 meV per atom below the crystal."]}, "run_times": {"this_property": ["r²SCAN+rVV10 single point with electric field gradients, 2 runs (10 atoms): 20 s (735 k-points) and 38 s (1,440 k-points) on 16 vCPUs (AMD EPYC)."]}}